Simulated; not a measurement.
{"formula": "Cu6TaVSe8", "space_group": "P-4m2", "property": "infrared spectrum", "method": {"name": "r²SCAN, from the harmonic vibrations at Γ and the Born charges", "program": "dft", "known_error": "In our tests of r²SCAN on 200 measured infrared and Raman lines of 41 crystals, half of the frequencies were within 1.6% and nine in ten within 7%, soft ones worst, but no intensity was compared with a measurement."}, "notes": ["By symmetry, the optical modes are 5A1 + 3B1, seen in Raman spectra alone; 9B2 + 12E, seen in both Raman and infrared spectra; and 4A2, seen in neither.", "Only a few kinds of bond are examined in naming a mode's motion, so it may also stretch others.", "The lines are at their harmonic, transverse frequencies. Stability away from Γ wasn't calculated. Intensities are areas, averaged over directions and for a mole of the formula as it's written. A relative one has the largest as 100, and is null where symmetry forbids the line. Brackets give the direction of the field that is absorbed. Only the main shares of the kinetic energy are given.", "The values leave out spin–orbit coupling.", "The remaining notes are on the crystal's structure and ground state.", "r²SCAN puts Cu's and Ag's filled d levels too high, so such a compound's gap is typically 0.6 to 1.1 eV too narrow, and can close."], "values": {"infrared_active_lines": 21, "strongest_line_cm-1": 279, "its_intensity_km_per_mol": 132, "total_intensity_km_per_mol": 408, "highest_polar_longitudinal_frequency_cm-1": 354, "lines": [{"frequency_cm-1": 40, "symmetry": "A2", "relative_intensity": null, "raman_active": false, "kinetic_energy": "Se 51%, Cu 49%"}, {"frequency_cm-1": 61, "symmetry": "B2 (∥ c)", "relative_intensity": 0, "raman_active": true, "kinetic_energy": "Se 47%, Cu 30%, Ta 18%"}, {"frequency_cm-1": 70, "symmetry": "E (⊥ c)", "relative_intensity": 0, "raman_active": true, "kinetic_energy": "Cu 52%, Se 45%"}, {"frequency_cm-1": 75, "symmetry": "E (⊥ c)", "relative_intensity": 0, "raman_active": true, "kinetic_energy": "Cu 59%, Se 41%"}, {"frequency_cm-1": 75, "symmetry": "A2", "relative_intensity": null, "raman_active": false, "kinetic_energy": "Cu 60%, Se 40%"}, {"frequency_cm-1": 82, "symmetry": "E (⊥ c)", "relative_intensity": 1, "raman_active": true, "kinetic_energy": "Se 44%, Cu 40%"}, {"frequency_cm-1": 109, "symmetry": "B1", "relative_intensity": null, "raman_active": true, "kinetic_energy": "Se 56%, Cu 44%"}, {"frequency_cm-1": 123, "symmetry": "E (⊥ c)", "relative_intensity": 2, "raman_active": true, "kinetic_energy": "Cu 38%, Ta 36%, Se 26%"}, {"frequency_cm-1": 126, "symmetry": "B2 (∥ c)", "relative_intensity": 2, "raman_active": true, "kinetic_energy": "Cu 47%, Ta 30%, Se 22%"}, {"frequency_cm-1": 136, "symmetry": "B2 (∥ c)", "relative_intensity": 6, "raman_active": true, "kinetic_energy": "Cu 54%, Se 43%"}, {"frequency_cm-1": 139, "symmetry": "B2 (∥ c)", "relative_intensity": 3, "raman_active": true, "kinetic_energy": "Cu 63%, Se 36%"}, {"frequency_cm-1": 140, "symmetry": "E (⊥ c)", "relative_intensity": 16, "raman_active": true, "kinetic_energy": "Cu 64%, Se 34%"}, {"frequency_cm-1": 140, "symmetry": "A1", "relative_intensity": null, "raman_active": true, "kinetic_energy": "Se 52%, Cu 48%"}, {"frequency_cm-1": 163, "symmetry": "E (⊥ c)", "relative_intensity": 10, "raman_active": true, "kinetic_energy": "Cu 49%, Se 36%, V 15%"}, {"frequency_cm-1": 164, "symmetry": "B2 (∥ c)", "relative_intensity": 2, "raman_active": true, "kinetic_energy": "Cu 64%, Se 22%", "motion": "stretches Cu–Se"}, {"frequency_cm-1": 172, "symmetry": "A2", "relative_intensity": null, "raman_active": false, "kinetic_energy": "Se 56%, Cu 44%", "motion": "stretches Cu–Se"}, {"frequency_cm-1": 175, "symmetry": "A1", "relative_intensity": null, "raman_active": true, "kinetic_energy": "Se 80%, Cu 20%", "motion": "stretches Cu–Se"}, {"frequency_cm-1": 176, "symmetry": "E (⊥ c)", "relative_intensity": 0, "raman_active": true, "kinetic_energy": "Se 59%, Cu 40%", "motion": "stretches Cu–Se"}, {"frequency_cm-1": 176, "symmetry": "B1", "relative_intensity": null, "raman_active": true, "kinetic_energy": "Se 89%", "motion": "stretches Cu–Se"}, {"frequency_cm-1": 179, "symmetry": "E (⊥ c)", "relative_intensity": 5, "raman_active": true, "kinetic_energy": "Se 69%, Cu 31%", "motion": "stretches Cu–Se"}, {"frequency_cm-1": 188, "symmetry": "B2 (∥ c)", "relative_intensity": 5, "raman_active": true, "kinetic_energy": "Cu 54%, Se 45%", "motion": "stretches Cu–Se"}, {"frequency_cm-1": 192, "symmetry": "A1", "relative_intensity": null, "raman_active": true, "kinetic_energy": "Se 80%, Cu 20%", "motion": "stretches Cu–Se"}, {"frequency_cm-1": 199, "symmetry": "E (⊥ c)", "relative_intensity": 0, "raman_active": true, "kinetic_energy": "Se 56%, Cu 43%", "motion": "stretches Cu–Se"}, {"frequency_cm-1": 200, "symmetry": "A2", "relative_intensity": null, "raman_active": false, "kinetic_energy": "Se 53%, Cu 47%", "motion": "stretches Cu–Se"}, {"frequency_cm-1": 204, "symmetry": "B1", "relative_intensity": null, "raman_active": true, "kinetic_energy": "Se 55%, Cu 45%", "motion": "stretches Cu–Se"}, {"frequency_cm-1": 204, "symmetry": "E (⊥ c)", "relative_intensity": 0, "raman_active": true, "kinetic_energy": "Se 56%, Cu 44%", "motion": "stretches Cu–Se"}, {"frequency_cm-1": 208, "symmetry": "B2 (∥ c)", "relative_intensity": 0, "raman_active": true, "kinetic_energy": "Se 55%, Cu 45%", "motion": "stretches Cu–Se"}, {"frequency_cm-1": 235, "symmetry": "A1", "relative_intensity": null, "raman_active": true, "kinetic_energy": "Se 95%"}, {"frequency_cm-1": 250, "symmetry": "A1", "relative_intensity": null, "raman_active": true, "kinetic_energy": "Se 93%"}, {"frequency_cm-1": 279, "symmetry": "E (⊥ c)", "relative_intensity": 100, "raman_active": true, "kinetic_energy": "Se 59%, Ta 35%"}, {"frequency_cm-1": 280, "symmetry": "B2 (∥ c)", "relative_intensity": 47, "raman_active": true, "kinetic_energy": "Se 57%, Ta 35%"}, {"frequency_cm-1": 353, "symmetry": "B2 (∥ c)", "relative_intensity": 38, "raman_active": true, "kinetic_energy": "V 74%, Se 23%", "motion": "stretches V–Se"}, {"frequency_cm-1": 353, "symmetry": "E (⊥ c)", "relative_intensity": 72, "raman_active": true, "kinetic_energy": "V 75%, Se 23%", "motion": "stretches V–Se"}]}, "structure": {"cell": {"a": 7.95, "c": 5.623}, "sites": [["Cu", "1a", 0, 0, 0], ["Cu", "1b", 0.5, 0.5, 0], ["Cu", "4i", 0.2479, 0.2479, 0.5], ["Ta", "1c", 0.5, 0.5, 0.5], ["V", "1d", 0, 0, 0.5], ["Se", "4j", 0.2406, 0, 0.2583], ["Se", "4k", 0.2486, 0.5, 0.2498]], "relaxed_in": "r²SCAN", "starting_structure": "a calculated one from the Materials Project"}, "ground_state": {"method": "r²SCAN", "program": "dft", "energy_above_hull_meV_per_atom": 0, "magnetic_order": "none"}, "notes_on_the_results": {"notes": ["The Born charges, as means over directions and each element's atoms, are 0.26 for Cu, 1.87 for Ta, 1.03 for V and −0.56 for Se. A line's dipole needn't follow from the mean Born charges, since their principal values run from −1.63 to 0.13 for Se."]}, "run_times": {"this_property": ["r²SCAN DFPT Γ-point phonons, permittivity and Born charges with their ground state (16 atoms, 72 k-points, further k-points of its own for the field's response): 2.0 min on 16 vCPUs (AMD EPYC)."]}}